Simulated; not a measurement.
{"formula": "YCrUO6", "space_group": "P-31c", "property": "electric field gradients and quadrupole couplings", "method": {"name": "r²SCAN+U (U = 1 eV on Cr and 1 eV on uranium)", "program": "dft", "known_error": "In our tests on 74 crystals, none a known magnet or with a U, 83 quadrupole couplings lay typically 10% from the measured ones, but small ones can be far off, and in four salts with nearly degenerate d orbitals Fe's Mössbauer splittings were mostly 1.6 to 3 times too large."}, "notes": ["The gradients are for atoms at rest. Vzz is the tensor's principal value of largest size. A coupling is the size of eQVzz/h, for the isotope's tabulated quadrupole moment Q (Stone, IAEA, INDC(NDS)-0833, 2021).", "Spin–orbit coupling is left out, which can move the gradients at and beside U. In our tests it moved some heavy elements' by next to nothing, and Bi's in Bi₂Se₃ by over half.", "The gradients are those of the magnetic state, whose order, uneven filling of the orbitals or slight distortion can give a site a gradient or an asymmetry that the structure's symmetry forbids. Where it makes a site's atoms differ, the largest is given. An NQR line leaves out the hyperfine field of that order, which would split it.", "The remaining notes are on the crystal's structure and ground state.", "In our tests on oxides, the gap in r²SCAN with a U missed measured ones by 0.5 eV on average, and was about as often too wide as too narrow.", "With spin–orbit coupling a gap in r²SCAN+U is usually too narrow, so it needn't be nearer the real one than the gap without.", "r²SCAN+U can choose the wrong magnetic order, or give one to a crystal that really has none."], "caution": "Some of these results are doubtful; see the notes after them.", "values": {"sites": {"Y": {"Vzz_1e21_V_per_m2": -1.25, "asymmetry": 0.0}, "Cr": {"Vzz_1e21_V_per_m2": -0.45, "asymmetry": 0.0, "isotope": "53Cr", "quadrupole_coupling_size_MHz": 1.64, "highest_NQR_line_MHz": 0.821}, "U": {"Vzz_1e21_V_per_m2": null}, "O": {"Vzz_1e21_V_per_m2": -3.31, "asymmetry": 0.93, "Vzz_axis": "at 87° to its shortest bond (to Cr)", "isotope": "17O", "quadrupole_coupling_size_MHz": 2.05, "highest_NQR_line_MHz": 0.548}}}, "structure": {"cell": {"a": 5.319, "c": 9.685}, "sites": [["Y", "2b", 0, 0, 0], ["Cr", "2c", "1/3", "2/3", 0.25], ["U", "2d", "2/3", "1/3", 0.25], ["O", "12i", 0.0129, 0.3578, 0.138]], "relaxed_in": "r²SCAN+U (U = 1 eV on Cr and 1 eV on uranium)", "starting_structure": "a calculated one from the Alexandria database"}, "ground_state": {"method": "r²SCAN+U", "program": "dft", "energy_above_hull_meV_per_atom": 50, "magnetic_order": "antiferromagnetic", "kind_of_order_is_decided_in_this_method": false}, "notes_on_the_results": {"notes": ["In 10²¹ V/m², Vzz comes out as +41.6 (asymmetry 0.00) at U. That isn't given as a value, since the f shell may be partly filled, and this calculation can't be relied on for which of its orbitals are filled.", "By Löwdin's projections, O's p orbital along the axis of Vzz holds 1.68 electrons, and the two across it 1.59 each on average. These counts move charge from anions to cations, so they compare only between sites with like neighbours, and to about 0.03 electron. In our tests an imbalance of under 0.2 electron followed the gradient poorly.", "Where the asymmetry is near 1, Vzz's sign and axis say little.", "The remaining notes are on the crystal's structure and ground state.", "The magnetic order is undecided, since the lowest states are too close to rank with confidence.", "The gap depends on the order: in r²SCAN+U and on the same k-points, another state, with a net moment of 3.0 μB per formula unit, has a gap that is 0.22 eV narrower.", "The ground state's band edges weren't searched for again with spin–orbit coupling, so its gap with that may be too wide."]}, "run_times": {"this_property": ["r²SCAN+U single point with electric field gradients (36 atoms, 96 k-points, spin-polarised): 75 s on 16 vCPUs (Intel Xeon).", "r²SCAN+U single point (36 atoms, 96 k-points, spin-polarised): 69 s on 16 vCPUs (Intel Xeon).", "Together these used 38 vCPU-minutes."]}}